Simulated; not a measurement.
{"formula": "SnS2", "space_group": "Fd-3m", "property": "point defect", "of": {"defect": "interstitial Sn"}, "method": {"name": "HSE06 supercell at one k-point, with the atoms held where r²SCAN left them after a search in PBEsol, and corrected for its size", "program": "VASP 6.6.1, with our DFT code for the band gap and the permittivities, and pydefect 0.10.1 for the correction", "known_error": "This sort of defect wasn't checked systematically, but donors' levels deeper than 0.1 eV were 0.3 eV from measured ones on average, and anion vacancies' 0.5 eV."}, "notes": ["Only the nearest neighbours are listed, so longer bonds may be left out.", "The remaining notes are on the crystal's structure and ground state.", "The gap in r²SCAN is typically 20 to 30% too narrow, by our tests."], "caution": "Some of these results are doubtful; see the notes after them.", "values": {"host_band_gap_eV": 2.08, "stable_charges": null, "transition_levels": [{"charges": "+4/+2", "above_valence_band_eV": 0.83, "below_conduction_band_eV": 1.24}, {"charges": "+2/+1", "above_valence_band_eV": null, "below_conduction_band_eV": null}, {"charges": "+1/0", "above_valence_band_eV": null, "below_conduction_band_eV": null}]}, "structure": {"origin_choice": 2, "cell": {"a": 10.44}, "sites": [["Sn", "16c", 0, 0, 0], ["S", "32e", 0.2469, 0.2469, 0.2469]], "relaxed_in": "r²SCAN", "starting_structure": "a calculated one from the Materials Project"}, "ground_state": {"method": "r²SCAN", "program": "our DFT code", "energy_above_hull_meV_per_atom": 0, "magnetic_order": "none"}, "notes_on_the_results": {"notes": ["Charges from +4 to 0 were calculated, in a supercell of 48 atoms whose images lie 10.4 Å apart. There, at one mean-value k-point, away from Γ, VASP relaxed 23 defect structures with PBEsol, and then, with r²SCAN, the best at each charge that the defect held. A relaxation stops, often at its first step in the second functional, once it is predicted to gain under 4 meV more in the first or 8 meV in the second, and that gain is counted. One that runs out of steps may have up to 50 meV left. The size correction (after Kumagai and Oba) uses a static permittivity of 12.6.", "VASP then ran HSE06 on five of the defect's structures and on the perfect cell, with the atoms held. Those are the states that were stable in r²SCAN or might become so, and the hybrid hasn't tested any other charge. The valence-band top is the perfect cell's highest level, moved by r²SCAN's step from its k-point to the true top, and the gap of 2.1 eV is HSE06's by our DFT code. These values leave out spin–orbit coupling, which hardly changes the ground state's gap.", "As the Fermi level rises through the gap, the defect's charge seems to go from +4 to +2, then +1, then 0. (+4/+2) lies 0.83 eV above the valence-band top and 1.24 eV below the conduction-band bottom. It takes more than one electron at once (negative U), and there the charge +3 lies 0.27 eV higher. (+2/+1) isn't settled: at a charge of +1, its electron might trap itself in so polar a crystal, and no distortion that would trap it was calculated. (+1/0) isn't settled: at a charge of +1, its electron might trap itself in so polar a crystal, and no distortion that would trap it was calculated. It isn't known whether the defect can turn negative.", "Counting from the valence-band top, the study from r²SCAN's energies, in the same gap, has (+4/+2) at 0.75 eV; (+2/+1) not settled; (+1/0) not settled. Not all of that study's levels are settled.", "At a charge of +2, it has 6 S at 2.65 Å. At a charge of +4, it has 4 S at 2.38 Å.", "Another form of this crystal is 4 meV per atom lower, so this one may be unstable to a distortion that this supercell can't hold."]}, "run_times": {"this_property": ["Our DFT code, HSE06 single point (12 atoms, 3×3×3 k-mesh): 15 s on 16 vCPUs (AMD EPYC).", "Our DFT code, HSE06 single point with band energies (12 atoms, 3×3×3 k-mesh, bands at 1 k-point): 16 s on 16 vCPUs (AMD EPYC).", "Our DFT code, r²SCAN single point with band energies (12 atoms, 4×4×4 k-mesh, bands at 4 k-points): 7 s on 4 vCPUs (Intel Xeon 6975P-C).", "Our DFT code, r²SCAN DFPT Γ-point phonons, permittivity and Born charges with their ground state (12 atoms, 4×4×4 k-mesh, further k-points of its own for the field's response): 62 s on 4 vCPUs (Intel Xeon 6975P-C).", "pydefect, finite-size charge corrections, 27 runs: 2 to 3 s each on 4 vCPUs, summing to 58 s.", "Its runs, timed or not, include those on the perfect crystal, and the semilocal search for the defect's structures."]}}